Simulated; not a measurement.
{"formula": "Sc4RuBi", "space_group": "C2/c", "property": "magnetic moments under pressure", "method": {"name": "r²SCAN, from cells of slightly less and more volume with the shape and atoms relaxed, at 0 K", "program": "dft", "known_error": "In our tests of r²SCAN on three strongly magnetic metals, the net moment's fall with pressure was within 12% of the measured one in two of them, but three times too small in YFe₂, and in 29 crystals whose d ln m/d ln V was 1 or more, another meta-GGA found no magnetic order in half, and typically differed by a factor of two in the rest."}, "notes": ["The values leave out spin–orbit coupling."], "caution": "Some of these results are doubtful; see the notes after them.", "values": {"log_moment_slope_with_log_volume": 2.08, "hydrostatic_bulk_modulus_GPa": 54.3}, "structure": {"cell": {"a": 8.51, "b": 12.591, "c": 5.822, "beta": 114.49}, "sites": [["Sc", "8f", 0.1081, 0.167, 0.0693], ["Sc", "8f", 0.2283, 0.4285, 0.3476], ["Ru", "4e", 0, 0.0002, 0.25], ["Bi", "4e", 0, 0.6283, 0.25]], "relaxed_in": "r²SCAN", "starting_structure": "a calculated one from the Alexandria database"}, "ground_state": {"method": "r²SCAN", "program": "dft", "energy_above_hull_meV_per_atom": 58, "magnetic_order": "ferromagnetic", "kind_of_order_is_decided_in_this_method": false}, "notes_on_the_results": {"notes": ["With 2% less and more volume (steps of 0.02 in ln V), and the shape and atoms relaxed, in the same magnetic order, the pressure changes by +1.14 and −1.03 GPa, which is a bulk modulus of 54.3 GPa. Each 1% of volume changes a by 0.42%, b by 0.42% and c by 0.29%, and the angles too.", "The integral of the spin density's size, which is 0.19 μB per atom, changes by −4.28% when squeezed and by +4.03% when stretched, so d ln m/d ln V is 2.08. The net moment changes by −0.047 and +0.047 μB per formula unit.", "In this method a strain lowers the structure's energy, so it is mechanically unstable, and these results are for it with its symmetry kept.", "The remaining notes are on the crystal's structure and ground state.", "The magnetic order is undecided, since the lowest states are too close to rank with confidence. DFT often gives a metal weak moments that the real one lacks, so this one's may not be real."]}, "run_times": {"this_property": ["r²SCAN relaxation in a fixed cell, 9 runs (12 atoms, 320 k-points, spin-polarised): from 52 s (2 steps) to 7.3 min (5 steps) on 16 vCPUs, summing to 36 min."]}}